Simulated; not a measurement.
{"formula": "BaHo2PdO5", "space_group": "P4/mbm", "property": "surface energy and band edges", "of": {"face": "(1 0 0)", "termination": "Ho, with 2 O at 0.21 Å beneath it as cut"}, "method": {"name": "r²SCAN on a slab, with HSE06 for the band edges that are marked so", "program": "our DFT code", "known_error": "In our tests on ten faces, ionisation energies were on average 0.4 eV off in HSE06 and 0.8 in r²SCAN, and up to 1.1 and 1.7 too low (MgO), and seven faces' affinities 0.3 and 0.4 eV off on average, and up to 0.9 and 1.2; the surface energy is untested."}, "notes": ["The band edges are the crystal's own, and leave out the face's states in the gap.", "The cut breaks 15.8 Ho–O (2.21 to 2.40 Å) and 10.6 Ba–O (2.93 Å) bonds per nm², for the two new faces together.", "The band edges leave out the 4f levels of Ho, which may really lie in the gap and set the ionisation energy or the affinity.", "The slab is bare and stoichiometric. A learned potential (PET-OMat) chose its cut and starting positions, from which r²SCAN relaxed it, with its middle held. A reconstruction may have been missed.", "The remaining notes are on the crystal's structure and ground state.", "Ho is calculated as trivalent, with its 4f electrons held in the core, so their moment and levels are left out. Its PAW file is pslibrary's, regenerated with an added f projector that was set by agreement with VASP.", "The gap in r²SCAN is usually too narrow, but the 4f levels that are left out, above all Pr's and Tb's, can really lie inside a wide gap, and make the real one narrower still."], "caution": "Some of these results are doubtful; see the notes after them.", "structure": {"cell": {"a": 6.48, "c": 5.847}, "sites": [["Ba", "2a", 0, 0, 0], ["Ho", "4h", 0.1731, 0.6731, 0.5], ["Pd", "2d", 0, 0.5, 0], ["O", "2b", 0, 0, 0.5], ["O", "8k", 0.3592, 0.8592, 0.2603]], "relaxed_in": "r²SCAN", "starting_structure": "a measured one from the Crystallography Open Database", "slab": {"atoms": 108, "thickness_A": 19.4, "surface_cell": {"a": 6.48, "b": 11.69, "gamma": 90.0}}}, "values": {"surface_energy_J_per_m2": 1.68, "ionisation_energy_eV": 3.09, "electron_affinity_eV": 0.62, "ionisation_energy_hse06_eV": 3.75, "electron_affinity_hse06_eV": -0.1, "gap_at_face_eV": 2.16, "empty_surface_states_below_conduction_bottom_eV": 0.31, "tensile_surface_stress_averaged_over_directions_N_per_m": 0.2, "outer_atoms_move_out_from_slab_middle_A": {"Ho": -0.29}}, "ground_state": {"method": "r²SCAN", "program": "our DFT code", "energy_above_hull_meV_per_atom": 3, "magnetic_order_without_4f_moments": "none"}, "notes_on_the_results": {"notes": ["Relaxing doubles the face's cell.", "It moves Ba atoms by up to 1.6 Å, so the values are of a face that has rearranged, and may no longer end as it was cut.", "The lowest of the face's empty states lies only 0.93 eV under the vacuum level, and so may reach well outside the face."]}, "run_times": {"this_property": ["The learned potential PET-OMat, first guess at the structure, which DFT may not use (18 atoms): 9 s on 4 vCPUs (AMD EPYC).", "The learned potential PET-OMat, screening and relaxations of candidate slabs, 3 runs (at most 128 atoms): from 2.6 min (1 face) to 7.2 min (12 faces) on 16 vCPUs (AMD EPYC), summing to 13 min.", "Our DFT code, r²SCAN relaxation in a fixed cell, 6 runs (cell with vacuum): from 36 s (54 atoms, 6 k-points, 7 steps) to 2.6 min (180 atoms, 4 k-points, 7 steps) on 16 vCPUs (AMD EPYC), summing to 8.5 min.", "Our DFT code, r²SCAN single point, 8 runs (cell with vacuum): from 22 s (72 atoms, 4 k-points) to 77 s (90 atoms, 12 k-points) on 16 vCPUs (AMD EPYC), summing to 6.5 min.", "Our DFT code, r²SCAN single point, 4 runs: from 18 s (18 atoms, 72 k-points) to 49 s (54 atoms, 4 k-points, cell with vacuum) on 4 vCPUs (AMD EPYC), summing to 2.0 min.", "Our DFT code, r²SCAN single point with band energies, 3 runs (cell with vacuum): from 2.0 min (90 atoms, 12 k-points, bands at 16 k-points) to 3.8 min (180 atoms, 4 k-points, bands at 10 k-points) on 16 vCPUs (AMD EPYC), summing to 7.8 min.", "Our DFT code, r²SCAN single point with band energies (18 atoms, 36 k-points, bands at 1 k-point): 12 s on 4 vCPUs (AMD EPYC).", "Our DFT code, HSE06 single point with band energies (18 atoms, 36 k-points, bands at 7 k-points): 2.8 min on 16 vCPUs (AMD EPYC).", "Our DFT code, HSE06 single point (54 atoms, 4 k-points, cell with vacuum): 30 min on 16 vCPUs (AMD EPYC).", "Our DFT code, HSE06 single point, 2 runs (4 k-points, cell with vacuum): 35 min (72 atoms) and 38 min (108 atoms) on 32 vCPUs (AMD EPYC).", "Together these used 57 vCPU-hours.", "These runs were for 3 cuts of its faces together."]}}